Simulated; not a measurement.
{"material": "GaSe on GaGeTe", "family": "stacked monolayers of unlike semiconductors", "design": {"first": "GaGeTe", "second": "GaSe"}, "what": "The band offsets of one monolayer on another. The barrier for an electron is the second sheet's conduction edge less the first's, and for a hole the first's valence edge less the second's. Where a sheet's two faces are of different elements, the one named last faces the other sheet. A polar sheet's free structure may be given either way up. No sheet's stability was tested. Structures are Cartesian, in Å.", "method": "Each free sheet is relaxed in r²SCAN+rVV10 within its structure type, after a rough relaxation in PBEsol. Its band edges against the vacuum are HSE06's, with r²SCAN's shift by spin–orbit coupling. A slightly strained common cell, relaxed in r²SCAN+rVV10, adds the dipole that joining makes. It stands for a twisted or incommensurate stack, on which the spacing and binding depend. The sheets' mixing of states and screening of each other are left out, as are excitons, and an alloy is one ordered cell. All is in VASP, without spin polarisation.", "check_against_measurements": {"summary": "No barrier for electrons was scored against a measurement in this family. Five between dichalcogenides of Mo, W or Pt were missed by 0.07 eV on average (Baranowski 2017, Li 2021, Catanzaro 2023, Zhao 2024, Zhang 2025). The one that was found for another sheet, from MoS₂ into BN, is converted from two measurements for holes that disagree (Xing 2020, Huberich 2026), and the calculation is 1.3 eV under their mean. The barrier for holes failed its check, mostly through doubtful measurements that it missed by up to 2.8 eV, as from WSe₂ into SnS₂ (Zribi 2019). It was 0.4 to 0.5 eV too small into BN from three dichalcogenides (Ulstrup 2019, Sushko 2020, Magorrian 2022), and 0.4 too large from MoSe₂ into PbI₂ (Xiao 2020). From WS₂ into GaS it is 0.97 eV, against 0.58 for stoichiometric GaS and 0.92 for a sulphur-poor film (Lu 2021). The least change below is a guess from those misses. No binding energy was checked.", "properties": {"barrier for electrons": {"bar": "unchecked", "least_change_taken_as_resolved": "0.6 eV"}}, "failed": {"barrier for holes": "an error in a change of 1.12 eV, against a bar of 0.35 and 1.07 for predicting no change, mostly through three doubtful measurements among nine"}}, "caution": "Some of these results are doubtful; see the notes after them.", "first": {"name": "GaGeTe", "formula": "GaGeTe", "structure_type": "a honeycomb of Ge between two of GaTe", "edges_against_the_facing_vacuum_eV": {"r2SCAN": {"valence": -5.167, "conduction": -3.912}, "HSE06": {"valence": -5.391, "conduction": -3.722}, "HSE06_with_spin_orbit_shift": {"valence": -5.299, "conduction": -3.714}}, "edges_in_this_cell's_zone": ["0.07 Å⁻¹ from Γ", "Γ"], "gap_eV": 1.585, "least_direct_gap_eV": 1.588, "vacuum_rise_from_far_to_facing_side_eV": 0.0, "before_relaxing": {"symbols": ["Ga", "Ge", "Te", "Ge", "Ga", "Te"], "cell": [[4.131088, 0.0, 0.0], [-2.065544, 3.577627, 0.0], [0.0, 0.0, 22.272338]], "positions": [[0.0, 0.0, 14.005395], [0.0, 0.0, 11.530852], [0.0, 2.385085, 15.272338], [2.065544, 1.192542, 10.741486], [2.065544, 1.192542, 8.266943], [0.0, 2.385085, 7.0]]}, "relaxed": {"symbols": ["Ga", "Ge", "Te", "Ge", "Ga", "Te"], "cell": [[4.049257, 0.0, 0.0], [-2.024629, 3.50676, 0.0], [0.0, 0.0, 22.171237]], "positions": [[0.0, 0.0, 13.910005], [0.0, 0.0, 11.484491], [0.0, 2.33784, 15.171237], [2.024629, 1.16892, 10.686745], [2.024629, 1.16892, 8.261232], [0.0, 2.33784, 7.0]]}}, "second": {"name": "GaSe", "formula": "GaSe", "structure_type": "like GaSe, with pairs of bonded cations", "edges_against_the_facing_vacuum_eV": {"r2SCAN": {"valence": -6.069, "conduction": -3.491}, "HSE06": {"valence": -6.356, "conduction": -3.353}, "HSE06_with_spin_orbit_shift": {"valence": -6.333, "conduction": -3.35}}, "edges_in_this_cell's_zone": ["0.28 Å⁻¹ from Γ", "Γ"], "gap_eV": 2.983, "least_direct_gap_eV": 3.05, "vacuum_rise_from_far_to_facing_side_eV": 0.0, "before_relaxing": {"symbols": ["Se", "Ga", "Ga", "Se"], "cell": [[3.7268, 0.0, 0.0], [-1.8634, 3.227503, 0.0], [0.0, 0.0, 18.655148]], "positions": [[0.0, 2.151669, 7.0], [0.0, 0.0, 8.107574], [0.0, 0.0, 10.547574], [0.0, 2.151669, 11.655148]]}, "relaxed": {"symbols": ["Se", "Ga", "Ga", "Se"], "cell": [[3.751026, 0.0, 0.0], [-1.875513, 3.248484, 0.0], [0.0, 0.0, 18.760122]], "positions": [[-0.0, 2.165656, 7.0], [-0.0, 0.0, 8.164081], [-0.0, 0.0, 10.596041], [-0.0, 2.165656, 11.760122]]}}, "alignment": "type I, with both carriers lowest in GaGeTe", "barriers_from_first_into_second_eV": {"electron": 0.348, "hole": 1.05}, "stack": {"principal_strains": [[0.0255, 0.0255], [-0.0237, -0.0237]], "spacing_A": 3.731, "rigid_binding_meV_per_A2": 12.19, "rise_of_second_sheet_by_the_dipole_eV": -0.016, "before_relaxing": {"symbols": ["Ga", "Ge", "Te", "Ge", "Ga", "Te", "Ga", "Ge", "Te", "Ge", "Ga", "Te", "Ga", "Ge", "Te", "Ge", "Ga", "Te", "Ga", "Ge", "Te", "Ge", "Ga", "Te", "Ga", "Ge", "Te", "Ge", "Ga", "Te", "Ga", "Ge", "Te", "Ge", "Ga", "Te", "Ga", "Ge", "Te", "Ge", "Ga", "Te", "Se", "Ga", "Ga", "Se", "Se", "Ga", "Ga", "Se", "Se", "Ga", "Ga", "Se", "Se", "Ga", "Ga", "Se", "Se", "Ga", "Ga", "Se", "Se", "Ga", "Ga", "Se", "Se", "Ga", "Ga", "Se", "Se", "Ga", "Ga", "Se", "Se", "Ga", "Ga", "Se"], "cell": [[10.986519, 0.0, 0.0], [5.493258, 9.514604, 0.0], [0.0, 0.0, 30.360359]], "positions": [[9.417015, 8.155374, 13.910005], [9.417015, 8.155374, 11.484491], [10.986518, 6.343069, 15.171237], [8.632263, 5.889992, 10.686745], [8.632263, 5.889992, 8.261232], [10.986518, 6.343069, 7.0], [13.340772, 6.796145, 13.910005], [13.340772, 6.796145, 11.484491], [3.923756, 4.98384, 15.171237], [12.55602, 4.530763, 10.686745], [12.55602, 4.530763, 8.261232], [3.923756, 4.98384, 7.0], [6.27801, 5.436916, 13.910005], [6.27801, 5.436916, 11.484491], [7.847513, 3.624611, 15.171237], [5.493258, 3.171534, 10.686745], [5.493258, 3.171534, 8.261232], [7.847513, 3.624611, 7.0], [10.201767, 4.077687, 13.910005], [10.201767, 4.077687, 11.484491], [11.771269, 2.265382, 15.171237], [9.417015, 1.812305, 10.686745], [9.417015, 1.812305, 8.261232], [11.771269, 2.265382, 7.0], [3.139005, 2.718458, 13.910005], [3.139005, 2.718458, 11.484491], [4.708508, 0.906152, 15.171237], [2.354253, 0.453076, 10.686745], [2.354253, 0.453076, 8.261232], [4.708508, 0.906152, 7.0], [7.062762, 1.359229, 13.910005], [7.062762, 1.359229, 11.484491], [14.125523, 9.061527, 15.171237], [11.771268, 8.60845, 10.686745], [11.771268, 8.60845, 8.261232], [14.125523, 9.061527, 7.0], [0.0, 0.0, 13.910005], [0.0, 0.0, 11.484491], [7.062761, 7.702298, 15.171237], [4.708507, 7.249221, 10.686745], [4.708507, 7.249221, 8.261232], [7.062761, 7.702298, 7.0], [5.803259, 5.455891, 23.360359], [3.972172, 6.513069, 22.196278], [3.972172, 6.513069, 19.764318], [5.803259, 5.455891, 18.600237], [9.465432, 5.455891, 23.360359], [7.634345, 6.513069, 22.196278], [7.634345, 6.513069, 19.764318], [9.465432, 5.455891, 18.600237], [13.127604, 5.455891, 23.360359], [11.296518, 6.513069, 22.196278], [11.296518, 6.513069, 19.764318], [13.127604, 5.455891, 18.600237], [3.972173, 2.284356, 23.360359], [2.141086, 3.341535, 22.196278], [2.141086, 3.341535, 19.764318], [3.972173, 2.284356, 18.600237], [7.634346, 2.284356, 23.360359], [5.803259, 3.341535, 22.196278], [5.803259, 3.341535, 19.764318], [7.634346, 2.284356, 18.600237], [11.296518, 2.284356, 23.360359], [9.465432, 3.341535, 22.196278], [9.465432, 3.341535, 19.764318], [11.296518, 2.284356, 18.600237], [7.634345, 8.627425, 23.360359], [0.31, 0.17, 22.196278], [0.31, 0.17, 19.764318], [7.634345, 8.627425, 18.600237], [11.296518, 8.627425, 23.360359], [3.972173, 0.17, 22.196278], [3.972173, 0.17, 19.764318], [11.296518, 8.627425, 18.600237], [14.958691, 8.627425, 23.360359], [7.634346, 0.17, 22.196278], [7.634346, 0.17, 19.764318], [14.958691, 8.627425, 18.600237]]}, "relaxed": {"symbols": ["Ga", "Ge", "Te", "Ge", "Ga", "Te", "Ga", "Ge", "Te", "Ge", "Ga", "Te", "Ga", "Ge", "Te", "Ge", "Ga", "Te", "Ga", "Ge", "Te", "Ge", "Ga", "Te", "Ga", "Ge", "Te", "Ge", "Ga", "Te", "Ga", "Ge", "Te", "Ge", "Ga", "Te", "Ga", "Ge", "Te", "Ge", "Ga", "Te", "Se", "Ga", "Ga", "Se", "Se", "Ga", "Ga", "Se", "Se", "Ga", "Ga", "Se", "Se", "Ga", "Ga", "Se", "Se", "Ga", "Ga", "Se", "Se", "Ga", "Ga", "Se", "Se", "Ga", "Ga", "Se", "Se", "Ga", "Ga", "Se", "Se", "Ga", "Ga", "Se"], "cell": [[10.986519, 0.0, 0.0], [5.493258, 9.514604, 0.0], [0.0, 0.0, 30.658863]], "positions": [[9.420803, 8.153295, 13.883363], [9.414573, 8.155806, 11.444175], [10.989655, 6.346369, 15.107341], [8.630185, 5.889417, 10.666083], [8.636037, 5.894077, 8.225817], [10.985782, 6.345477, 7.0], [13.33483, 6.794875, 13.882302], [13.34045, 6.799444, 11.443818], [3.925885, 4.985006, 15.101987], [12.558121, 4.533192, 10.666159], [12.551564, 4.5362, 8.225721], [3.920712, 4.986981, 7.001282], [6.277922, 5.43647, 13.875642], [6.275689, 5.438078, 11.441205], [7.847127, 3.633298, 15.096516], [5.492722, 3.173862, 10.659094], [5.492459, 3.17443, 8.218315], [7.848834, 3.628507, 7.001497], [10.201507, 4.08814, 13.881288], [10.202813, 4.080169, 11.443568], [11.778175, 2.266381, 15.074074], [9.412668, 1.816846, 10.665203], [9.419143, 1.816447, 8.223527], [11.771436, 2.26802, 7.00262], [3.143886, 2.724037, 13.876589], [3.140878, 2.720936, 11.441479], [4.707287, 0.906064, 15.099856], [2.357498, 0.457485, 10.665225], [2.353101, 0.452257, 8.223426], [4.708079, 0.906076, 7.001735], [7.057584, 1.362838, 13.877992], [7.060987, 1.363953, 11.442115], [14.116688, 9.070291, 15.086018], [11.769008, 8.612975, 10.666927], [11.769817, 8.60554, 8.225653], [14.12394, 9.064674, 7.002669], [-0.002348, -0.000612, 13.869438], [-0.001138, 0.001007, 11.433594], [7.055392, 7.695948, 15.089603], [4.707638, 7.246672, 10.663899], [4.705135, 7.252826, 8.22331], [7.061772, 7.703853, 7.002302], [5.804124, 5.453591, 23.657524], [3.973438, 6.506408, 22.454346], [3.975709, 6.502649, 20.026239], [5.808272, 5.455476, 18.813507], [9.465391, 5.454895, 23.658605], [7.636033, 6.50975, 22.453932], [7.636213, 6.509709, 20.025247], [9.461697, 5.452431, 18.817055], [13.126583, 5.454888, 23.658413], [11.297017, 6.50924, 22.452993], [11.296342, 6.510203, 20.023016], [13.123925, 5.455419, 18.816293], [3.972331, 2.283023, 23.657743], [2.142215, 3.338996, 22.455657], [2.143424, 3.343858, 20.030667], [3.967165, 2.289248, 18.820155], [7.633257, 2.280924, 23.65772], [5.804756, 3.337325, 22.45339], [5.804378, 3.339868, 20.023549], [7.633573, 2.273103, 18.824265], [11.295806, 2.283371, 23.65752], [9.464192, 3.339018, 22.456454], [9.459059, 3.342516, 20.032646], [11.289179, 2.28308, 18.846754], [7.636955, 8.625485, 23.658467], [0.312275, 0.164952, 22.45847], [0.314374, 0.164992, 20.038626], [7.640517, 8.635779, 18.831239], [11.296665, 8.624555, 23.658863], [3.975758, 0.166611, 22.454425], [3.979238, 0.171285, 20.027272], [11.29884, 8.624737, 18.813832], [14.958833, 8.623755, 23.658018], [7.635631, 0.163187, 22.454865], [7.635312, 0.162302, 20.028293], [14.969184, 8.621475, 18.835444]]}}, "notes_on_the_results": {"warnings": ["One barrier is too near zero for this method to settle the type of alignment."]}, "run_times": ["r²SCAN+rVV10 relaxation of a free sheet in VASP, on 8×8 k-points (6 atoms): 556 s on 16 vCPUs (AMD EPYC).", "r²SCAN and HSE06 bands of a free sheet in VASP, on 12×12 k-points, 2 runs (4 to 6 atoms): 232 to 1,013 s each on 16 vCPUs (AMD EPYC).", "r²SCAN bands of a free sheet with spin–orbit coupling in VASP, on 24×24 k-points, 2 runs (4 to 6 atoms): 278 to 362 s each on 16 vCPUs (AMD EPYC).", "r²SCAN+rVV10 relaxation of a free sheet in VASP, on 9×9 k-points (4 atoms): 320 s on 16 vCPUs (AMD EPYC).", "r²SCAN+rVV10 search for the stack's spacing in VASP, on 2×2 k-points (78 atoms): 2,831 s on 60 vCPUs (AMD EPYC).", "r²SCAN+rVV10 relaxation of the stack in VASP, on 2×2 k-points (78 atoms): 2,484 s on 60 vCPUs (AMD EPYC).", "r²SCAN+rVV10 energy and dipole of the stack in VASP, on 2×2 k-points (78 atoms): 1,018 s on 60 vCPUs (AMD EPYC).", "r²SCAN+rVV10 energy and dipole of the stack's lower sheet in VASP, on 2×2 k-points (42 atoms): 351 s on 60 vCPUs (Intel Xeon).", "r²SCAN+rVV10 energy and dipole of the stack's upper sheet in VASP, on 2×2 k-points (36 atoms): 469 s on 60 vCPUs (AMD EPYC)."]}